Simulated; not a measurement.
{"formula": "MgNiB4", "space_group": "Pbam", "property": "relaxed structure and formation energy", "method": {"name": "r²SCAN", "program": "dft", "known_error": "On alloys and other crystals with few anions or none in our tests, it missed measured formation enthalpies by 0.05 eV per atom and volumes by 1.5% on average. Its competing phases and elements may have used any of our builds. Put on one zero, their energies agreed within 0.13 meV per atom in nine of ten, but about one magnetic run in fifty ended in another state."}, "notes": ["A learned potential took the relaxation's first steps, and DFT finished it. No distortion of lower symmetry was looked for, except any that an order of spins or orbitals brings, so the crystal may be unstable against one.", "The hull is built from a list of measured and predicted phases of these elements, in the same method. Most of those were relaxed by a learned potential and then loosely by DFT, which in a few left the potential's cell as it was.", "In our tests the cohesive energies of 22 transition metals missed by 0.4 eV per atom on average, and a compound carries its elements' errors in proportion.", "The states at the Fermi level are averaged over about 0.1 eV.", "A label such as B1 counts that element's sites, in the structure's order.", "The formation energy is relative to hcp Mg, ferromagnetic fcc Ni and α-rhombohedral B.", "Our list of phases has no other structure of this formula, so none was compared."], "values": {"formation_energy_eV_per_atom": -0.182, "energy_above_hull_meV_per_atom": 61, "cohesive_energy_eV_per_atom": 5.37, "band_gap_eV": 0.0, "states_at_fermi_level_per_eV_per_atom": 0.3, "unenhanced_sommerfeld_coefficient_mJ_per_K2_per_mol_of_atoms": 0.72, "density_g_per_cm3": 4.06, "volume_Å3_per_atom": 8.61, "magnetic_order": "none", "dimensions_of_bonding": 3, "is_polar": false, "nearest_neighbours_Å": {"B–B": 1.69, "Ni–B": 2.12, "Mg–B": 2.46}, "neighbours": {"Mg": "14 B at 2.46 to 2.67 Å", "Ni": "10 B at 2.12 to 2.24 Å and 1 Ni at 2.56 Å", "B1": "3 B (1 at 1.71, 1 at 1.75 and 1 at 1.77 Å), 2 Ni at 2.17 Å and 4 Mg (2 at 2.48 and 2 at 2.67 Å)", "B2": "3 B (1 at 1.69, 1 at 1.71 and 1 at 1.74 Å), 4 Ni (2 at 2.21 and 2 at 2.24 Å) and 2 Mg at 2.46 Å", "B3": "3 B (1 at 1.69, 1 at 1.72 and 1 at 1.79 Å), 2 Ni at 2.16 Å and 4 Mg (2 at 2.57 and 2 at 2.60 Å)", "B4": "3 B (1 at 1.75, 1 at 1.77 and 1 at 1.79 Å), 2 Ni at 2.12 Å and 4 Mg (2 at 2.55 and 2 at 2.60 Å)"}, "shortest_distances_of_other_pairs_Å": {"Mg–Ni": 2.9, "Mg–Mg": 3.2}, "lowest_mixture_of_other_formulas": [{"formula": "MgB4", "space_group": "Pnma", "share_of_atoms": 0.37, "formation_energy_eV_per_atom": -0.174, "structure_is_from": "the Materials Project"}, {"formula": "MgNi3B2", "space_group": "P6_422", "share_of_atoms": 0.333, "formation_energy_eV_per_atom": -0.393, "structure_is_from": "the Materials Project"}, {"formula": "MgB7", "space_group": "Imma", "share_of_atoms": 0.296, "formation_energy_eV_per_atom": -0.16, "structure_is_from": "the Materials Project"}], "energy_above_that_mixture_meV_per_atom": 61}, "structure": {"cell": {"a": 5.8, "b": 11.153, "c": 3.196}, "sites": [["Mg", "4g", 0.1272, 0.1512, 0], ["Ni", "4g", 0.1387, 0.4108, 0], ["B", "4h", 0.0136, 0.6948, 0.5], ["B", "4h", 0.1143, 0.5504, 0.5], ["B", "4h", 0.1372, 0.9706, 0.5], ["B", "4h", 0.2084, 0.8145, 0.5]], "relaxed_in": "r²SCAN", "before_relaxation": {"source": "a calculated one from the Open Quantum Materials Database", "space_group": "Pbam", "cell": {"a": 5.813, "b": 11.157, "c": 3.218}, "sites": [["Mg", "4g", 0.1271, 0.151, 0], ["Ni", "4g", 0.1392, 0.4104, 0], ["B", "4h", 0.013, 0.6954, 0.5], ["B", "4h", 0.1143, 0.5508, 0.5], ["B", "4h", 0.1368, 0.9712, 0.5], ["B", "4h", 0.2077, 0.8143, 0.5]]}}, "notes_on_the_results": {"notes": ["No lower state came from starting with parallel or opposed spins. The first, coarse run had moments, which died in the relaxation."]}, "run_times": {"relaxation_and_ground_state": ["The learned potential PET-OMat, first guess at the structure, which DFT may not use (24 atoms): 12 s on 4 vCPUs (Intel Xeon).", "r²SCAN single point, 2 runs (24 atoms): 28 s (40 k-points, spin-polarised) and 30 s (144 k-points, light settings) on 4 vCPUs (Intel Xeon).", "r²SCAN single point, 9 runs: from 13 s (24 atoms, 144 k-points, spin-polarised, light settings) to 26 s (48 atoms, 72 k-points, spin-polarised, light settings) on 16 vCPUs (Intel Xeon), summing to 2.9 min.", "r²SCAN relaxation, 2 runs (24 atoms, 180 k-points, spin-polarised, 7 steps): 13 to 14 s each on 16 vCPUs (AMD EPYC).", "r²SCAN single point with band energies (24 atoms, 216 k-points, bands at 202 k-points): 25 s on 16 vCPUs (Intel Xeon).", "Together these used 64 vCPU-minutes."]}}